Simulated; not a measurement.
{"formula": "MgGeP2", "space_group": "I-42d", "property": "barrier to an ion's migration", "of": {"ion": "Mg", "charge": 2, "mechanism": "interstitial", "path": "the easiest"}, "method": {"name": "r²SCAN in a supercell, on paths from nudged elastic bands in the learned potential PET-MAD", "program": "The DFT code, with UPET 0.3.1 and ASE 3.30 for the paths", "known_error": "For insulators' own interstitials we have compared only four barriers with measurements, and plain r²SCAN was 0.2 to 0.4 eV too low for F in three fluorites, and 0.06 for Ag in AgBr."}, "notes": ["The barrier is the least energy, above the lowest form of one isolated interstitial, at which the hops that were found join into an endless path. The energy to make the interstitial, its binding to other defects, and zero-point motion are left out.", "The supercell has 64 atoms and repeats every 11.5 Å, with the crystal's lattice held. The interstitial is made by adding Mg²⁺, against a uniform background charge, so no polaron goes with it.", "The potential's own figures, the hops' lengths, the neighbours at the saddle and the size corrections come from structures that the learned potential PET-MAD relaxed and DFT didn't. The potential was trained on r²SCAN, and has no notion of charge.", "Each energy has its own size correction, for the strain between the defect and its periodic copies, which the potential finds in a cell of 320 atoms.", "The search follows a limited number of forms and hops, and can miss a lower path.", "Fixed settings of the search for hops, unless a run says otherwise: BFGS relaxes the defect's forms to 0.015 eV/Å or for 150 steps, whichever comes first. Each hop is first relaxed halfway along, in up to 5 of the roomiest ways past the atoms in between. Only hops that may bear on a barrier, and a few more, get a band, by one of those ways. Another way gets one only if its middle lies below that band's top, so a lower way can be missed. A band starts with 5 to 9 images between its ends, and has springs of 1 eV/Å² and the improved tangent. FIRE moves it to 0.3 eV/Å or for 25 steps, and then, with its top image climbing and looser limits for the others, to 0.04 eV/Å or for 80 steps. A band that passes a resting place is split there. A top image that hasn't settled is then moved on its own, by BFGS. A hop is given up if its ends relax to other places, if over 0.12 eV/Å is left on its top image, or if an atom jumps over 2.2 Å between images. In a larger cell BFGS relaxes each form and saddle to 0.01 eV/Å or for 110 steps, with a saddle kept from moving along its band. Any band still running 120 minutes into the search is stopped, and so is any relaxation at 180 minutes.", "Fixed settings of DFT's correction of a hop: it takes up to 10 quasi-Newton steps, which start from the potential's force constants and move no atom over 0.2 Å. They end once the next is predicted to change the energy by under 0.02 eV, or 0.06 after the last that is allowed, and that change is added. A saddle whose first forces reach 0.15 eV/Å (rms) is also tested by a step off it, if any step is left.", "The remaining notes are on the crystal's structure and ground state.", "The gap in r²SCAN is typically 20 to 30% too narrow, by our tests."], "structure": {"cell": {"a": 5.765, "c": 10.616}, "sites": [["Mg", "4a", 0, 0, 0], ["Ge", "4b", 0, 0, 0.5], ["P", "8d", 0.2804, 0.25, 0.125]], "relaxed_in": "r²SCAN", "starting_structure": "a calculated one from the Materials Project"}, "values": {"barrier_eV": 0.52, "path_crosses_the_crystal": "in all three directions", "hops_calculated_in_DFT": [{"between": "form B and form C", "length_Å": 1.41, "saddle_above_the_lowest_form_eV": 0.47}, {"between": "form B and form C", "atoms_move_by_Å": [1.81, 1.04], "saddle_above_the_lowest_form_eV": 0.52}, {"between": "form A and form C", "atoms_move_in_step": false, "atoms_move_by_Å": [1.81, 1.72], "saddle_above_the_lowest_form_eV": 0.6}, {"between": "form A and form C", "atoms_move_by_Å": [1.95, 1.41], "saddle_above_the_lowest_form_eV": 0.61}], "energy_above_the_lowest_form_eV": {"form A": 0.0, "form C": 0.46}, "neighbours_of_the_ion_that_moves_farthest": {"at_the_limiting_saddle": "3 P at 2.40 to 2.62 Å and 2 Ge at 3.12 to 3.56 Å", "nearest_other_atom_there": "Mg at 2.82 Å", "nearest_P_there_had_they_not_moved": "2.16 to 2.70 Å", "nearest_P_when_it_is_on_its_lattice_site": "4 at 2.54 Å"}, "size_correction_in_the_barrier_eV": 0.01, "by_the_learned_potential_alone": {"barrier_eV": 0.5, "energies_along_the_limiting_hop_without_size_correction_eV": [0.28, 0.34, 0.44, 0.49, 0.47, 0.45, 0.43], "limiting_hop_bows_by_Å": 0.2}}, "ground_state": {"method": "r²SCAN", "program": "dft", "energy_above_hull_meV_per_atom": 4, "magnetic_order": "none"}, "notes_on_the_results": {"notes": ["As the potential relaxes it, without DFT, the interstitial can rest in several forms. Form A is at (0.50, 0.00, 0.51), with 4 P at 2.46 Å and 3 Ge at 2.97 Å. Form B, which is 0.28 eV higher, is at (0.25, 0.28, 0.38), with 6 P at 2.64 to 2.88 Å and 2 Ge at 2.72 Å. Form C, which is 0.44 eV higher, is a pair of Mg atoms 2.88 Å apart, in place of one on a site of Mg.", "For the lowest interstitial, the limiting saddle, the other form and the other saddles, DFT's energy is that of a structure which the potential relaxed and DFT didn't, since DFT's forces on it were already small.", "On the potential's interstitial and saddle, r²SCAN found forces of 0.06 eV/Å (rms), for which the change from relaxing, under 0.02 eV, was only estimated.", "Of 13 candidate hops, the potential has a finished band for 5. With no correction for the cell's size, it has the limiting hop's top at 0.49 eV. The lowest hop that this calculation left to the potential is one from form A to form B, of 2.26 Å, with its top at 0.82 eV. Those with no finished band include one from form A to form C, in which 2 atoms move, by 2.41 and 1.41 Å, whose roughly relaxed middle lies at 0.61 eV.", "In the supercell the potential has 0.49 eV for the saddle that limits its own easiest path, and on the same structures, with no atom moved, a second potential, PET-OMat, has 0.37 eV."]}, "run_times": {"this_property": ["The learned potential PET-MAD, relaxations and nudged elastic bands for an interstitial's hops, then single points of the smaller cell in PET-OMat (65 atoms, at least 5 paths, minima and saddles relaxed again with 321 atoms): 9.3 min on 16 vCPUs (AMD EPYC).", "The learned potential PET-MAD, finite-difference Hessian to precondition DFT's steps, 6 runs (65 atoms): 42 to 45 s each on 4 vCPUs (Intel Xeon), summing to 4.4 min.", "r²SCAN single point, 6 runs (65 atoms, 1 k-point, charged cell): 24 to 29 s each on 4 vCPUs (AMD EPYC), summing to 2.7 min.", "Together these used 3.0 vCPU-hours."]}}